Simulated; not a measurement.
{"formula": "Zr6Pd5Pt", "space_group": "P-1", "property": "orbital make-up of the electronic states", "method": {"name": "r²SCAN, with Löwdin's projections of the states", "program": "our DFT code", "known_error": "In our tests on 61 crystals, our DFT code and VASP agreed within 0.05 eV on a centre and 1 point on a share nine times in ten, but another choice of orbitals often changes a share by 10 to 60% of itself, and typically moves a centre by 0.1 eV, or by 0.3 for an early metal's d and 0.7 for a metal's p."}, "notes": ["Our DFT code projects the states on free atoms' orbitals, made orthogonal by Löwdin's method, and our own script averages over energy, so counts and shares are approximate.", "A shell's centre is the mean energy of the middle 80% of its filled states, over all its element's atoms, and its marks are the means around their 10% and 90% points. Its count includes its share of the bonds, so a formally empty shell has one too.", "Energies are from the Fermi level, and states are counted down to −12 eV, or −17 for Zr 4d. A shell may have gaps between its marks, so its centre is a mean and needn't be a level. Weight in a distant band can pull a mark far out, and the centre too.", "Densities of states are of both spins, and are converged to about 5%, except beside narrow peaks and in dips. Those at the Fermi level are averaged over about 0.1 eV, so beside a steep edge they take in its tail.", "The rest of the states lies in shells that aren't named, such as most elements' outer s, or in no orbital, as between the atoms. Most metals' empty p shells aren't projected on, so their neighbours' counts and shares take in part of that weight.", "These states are calculated without spin–orbit coupling, which would split Pt 5d."], "caution": "The crystal's structure or ground state is in some doubt; see the notes after the results.", "values": {"filled_shells": {"Zr 4d": {"electrons_per_atom": 3.0, "centre_eV": -2.32, "lower_mark_eV": -4.9, "upper_mark_eV": -0.3}, "Pd 4d": {"electrons_per_atom": 9.2, "centre_eV": -3.76, "lower_mark_eV": -4.9, "upper_mark_eV": -2.4}, "Pt 5d": {"electrons_per_atom": 8.9, "centre_eV": -4.02, "lower_mark_eV": -5.0, "upper_mark_eV": -2.3}}, "states_at_the_fermi_level_per_eV_per_atom": 0.75, "mean_states_per_eV_per_atom_in_ranges_from_the_fermi_level": {"−1.5 to 0 eV": 0.71, "−0.3 to 0 eV": 0.78, "0 to 0.3 eV": 0.75, "0 to 1.5 eV": 0.89}, "shares_at_the_fermi_level_percent": {"Zr 4d": 67, "Pd 4d": 12, "Pt 5d": 3, "the rest": 18}, "states_at_the_fermi_level_per_eV_per_atom_of_its_element": {"Zr 4d": 1.01, "Pd 4d": 0.22, "Pt 5d": 0.23}}, "structure": {"cell": {"a": 4.744, "b": 6.996, "c": 7.879, "alpha": 116.28, "beta": 105.77, "gamma": 90.1}, "sites": [["Zr", "2i", 0.1792, 0.4298, 0.3584], ["Zr", "2i", 0.1976, 0.9074, 0.318], ["Zr", "2i", 0.4981, 0.7246, 0.9533], ["Pd", "1a", 0, 0, 0], ["Pd", "2i", 0.2836, 0.295, 0.672], ["Pd", "2i", 0.2856, 0.8805, 0.6776], ["Pt", "1c", 0, 0.5, 0]], "relaxed_in": "r²SCAN", "starting_structure": "a calculated one from the Alexandria database"}, "ground_state": {"method": "r²SCAN", "program": "our DFT code", "energy_above_hull_meV_per_atom": 77, "magnetic_order": "antiferromagnetic"}, "notes_on_the_results": {"notes": ["Within 1.5 eV of the Fermi level the density of states, per eV and atom and averaged over about 0.1 eV, is highest (1.12) at +1.00 eV. Within 1.5 eV of the Fermi level it is lowest (0.45) at the lower end of that range.", "The remaining notes are on the crystal's structure and ground state.", "Only some starts reach its moments, and DFT often gives such a metal moments that the real one lacks, so this one's may not be real."]}, "run_times": {"this_property": ["Our DFT code, r²SCAN single point with density of states (24 atoms, 144 k-points, 880-point k-mesh for the density of states, spin-polarised): 12 min on 16 vCPUs (Intel Xeon)."]}}